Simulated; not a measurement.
{"formula": "C18H13N3O3", "space_group": "P-1", "property": "relaxed structure and formation energy", "method": {"name": "r²SCAN+rVV10", "program": "dft", "known_error": "On molecular and organic crystals with hydrogen in our tests, none with a Hubbard U, it put 14 formation energies 0.1 eV per atom below their measured enthalpies, and made volumes 5% too small, on average. Its competing phases and elements may have used any of our builds. Put on one zero, their energies agreed within 0.13 meV per atom in nine of ten, but about one magnetic run in fifty ended in another state."}, "notes": ["The hull is built from a list of measured and predicted phases of these elements, in the same method. Most of those were relaxed by a learned potential and then loosely by DFT, which in a few left the potential's cell as it was.", "The formation energy leaves out zero-point energy, which matters with so much hydrogen.", "The cohesive energy is relative to free atoms, and not to free molecules.", "An organic compound can lie far above the hull and still keep, since its bonds change only over high barriers.", "The groups are judged by their atoms' distances, and leave out bonds to metals.", "A label such as C1 counts that element's sites, in the structure's order.", "The formation energy is relative to graphite, H₂ molecules, O₂ molecules and N₂ molecules.", "Our list of phases has no other structure of this formula, so none was compared."], "caution": "Some of these results are doubtful; see the notes after them.", "values": {"formation_energy_eV_per_atom": -0.035, "energy_above_hull_meV_per_atom": 329, "cohesive_energy_eV_per_atom": 5.23, "band_gap_eV": 1.22, "gap_is_direct": true, "least_direct_gap_eV": 1.22, "density_g_per_cm3": 1.51, "volume_Å3_per_atom": 9.47, "magnetic_order": "none", "covalent_groups_of_non_metals_per_formula_unit": {"C18H13N3O3": 1}, "dimensions_of_bonding": 0, "is_polar": false, "nearest_neighbours_Å": {"H–O": 1.02, "C–H": 1.08, "O–N": 1.23, "C–N": 1.29, "C–O": 1.33, "C–C": 1.37}, "neighbours": {"C1, C3, C7, C9, C10, C12, C13, C15, C16 and C18": "1 H at 1.08 to 1.09 Å and 2 C at 1.37 to 1.42 Å (C–C–C 119 to 122°)", "C2": "1 O at 1.33 Å and 2 C at 1.41 Å", "C4, C5, C6 and C14": "3 C at 1.40 to 1.45 Å", "C8 and C11": "1 H at 1.09 Å, 1 N at 1.29 to 1.30 Å and 1 C at 1.43 to 1.45 Å (N–C–C 121°)", "C17": "2 C at 1.39 Å and 1 N at 1.45 Å", "H1, H3, H4, H5, H6, H7, H8, H9, H10, H11, H12 and H13": "1 C at 1.08 to 1.09 Å", "H2": "1 O at 1.02 Å, facing 1 N at 1.59 Å (O–H···N 149°)", "O1": "1 H at 1.02 Å and 1 C at 1.33 Å", "O2 and O3": "1 N at 1.23 Å", "N1 and N2": "1 C at 1.29 to 1.30 Å and 1 N at 1.37 Å (C–N–N 113 to 114°)", "N3": "2 O at 1.23 Å (124° apart) and 1 C at 1.45 Å"}, "lowest_mixture_of_other_formulas": [{"formula": "C", "share_of_atoms": 0.473}, {"formula": "NH3·H2O", "space_group": "Pbca", "share_of_atoms": 0.378, "formation_energy_eV_per_atom": -0.675}, {"formula": "NH4CH2O2N", "space_group": "Ibam", "share_of_atoms": 0.149, "formation_energy_eV_per_atom": -0.731, "structure_is_from": "the Materials Project"}], "energy_above_that_mixture_meV_per_atom": 329}, "structure": {"cell": {"a": 7.01, "b": 7.857, "c": 14.589, "alpha": 80.85, "beta": 85.69, "gamma": 62.08}, "sites": [["C", "2i", 0.1545, 0.0743, 0.2331], ["C", "2i", 0.1647, 0.9347, 0.1802], ["C", "2i", 0.1746, 0.0312, 0.3275], ["C", "2i", 0.1992, 0.7487, 0.2232], ["C", "2i", 0.2025, 0.8488, 0.3748], ["C", "2i", 0.2119, 0.7058, 0.3229], ["C", "2i", 0.2189, 0.8087, 0.4724], ["C", "2i", 0.2263, 0.6055, 0.1674], ["C", "2i", 0.2306, 0.5293, 0.3726], ["C", "2i", 0.2357, 0.6357, 0.5186], ["C", "2i", 0.2475, 0.5282, 0.9444], ["C", "2i", 0.2402, 0.4958, 0.4682], ["C", "2i", 0.2669, 0.4305, 0.7905], ["C", "2i", 0.2742, 0.3833, 0.8876], ["C", "2i", 0.2878, 0.2962, 0.7346], ["C", "2i", 0.3054, 0.1975, 0.9276], ["C", "2i", 0.3189, 0.1135, 0.7765], ["C", "2i", 0.3289, 0.0617, 0.8725], ["H", "2i", 0.1334, 0.2131, 0.196], ["H", "2i", 0.1628, 0.8665, 0.0613], ["H", "2i", 0.1683, 0.1372, 0.3688], ["H", "2i", 0.2187, 0.9162, 0.5106], ["H", "2i", 0.2242, 0.6704, 0.9096], ["H", "2i", 0.2391, 0.4166, 0.3359], ["H", "2i", 0.2608, 0.4591, 0.199], ["H", "2i", 0.2509, 0.6072, 0.5935], ["H", "2i", 0.248, 0.5725, 0.7596], ["H", "2i", 0.2548, 0.3582, 0.5041], ["H", "2i", 0.2833, 0.3282, 0.6598], ["H", "2i", 0.3077, 0.1623, 1.0023], ["H", "2i", 0.3557, 0.917, 0.9024], ["O", "2i", 0.1414, 0.986, 0.0887], ["O", "2i", 0.3396, 0.0185, 0.6329], ["O", "2i", 0.3745, 0.8092, 0.7551], ["N", "2i", 0.2178, 0.6439, 0.077], ["N", "2i", 0.2493, 0.4907, 0.0338], ["N", "2i", 0.3452, 0.9715, 0.7174]], "relaxed_in": "r²SCAN+rVV10", "before_relaxation": {"source": "a measured one from the Crystallography Open Database", "space_group": "P-1", "cell": {"a": 7.203, "b": 7.92, "c": 14.77, "alpha": 81.75, "beta": 84.84, "gamma": 65.43}, "sites": [["C", "2i", 0.15, 0.0757, 0.2355], ["C", "2i", 0.1616, 0.9381, 0.1814], ["C", "2i", 0.1695, 0.0333, 0.3275], ["C", "2i", 0.1968, 0.7569, 0.2211], ["C", "2i", 0.1994, 0.8544, 0.3724], ["C", "2i", 0.2104, 0.7144, 0.3191], ["C", "2i", 0.2171, 0.8118, 0.4683], ["C", "2i", 0.2239, 0.6151, 0.1637], ["C", "2i", 0.2342, 0.5392, 0.3668], ["C", "2i", 0.239, 0.6428, 0.5109], ["C", "2i", 0.2444, 0.529, 0.9453], ["C", "2i", 0.2471, 0.5052, 0.4592], ["C", "2i", 0.2694, 0.4282, 0.7927], ["C", "2i", 0.2744, 0.3848, 0.8869], ["C", "2i", 0.2926, 0.2947, 0.7362], ["C", "2i", 0.3056, 0.204, 0.9247], ["C", "2i", 0.3233, 0.1177, 0.7763], ["C", "2i", 0.3308, 0.0696, 0.8694], ["H", "2i", 0.1291, 0.1953, 0.2081], ["H", "2i", 0.1591, 0.9008, 0.0645], ["H", "2i", 0.163, 0.125, 0.3621], ["H", "2i", 0.2135, 0.9026, 0.5028], ["H", "2i", 0.2218, 0.6492, 0.9184], ["H", "2i", 0.2411, 0.4447, 0.334], ["H", "2i", 0.2494, 0.4944, 0.1908], ["H", "2i", 0.2488, 0.6179, 0.5742], ["H", "2i", 0.2501, 0.5484, 0.767], ["H", "2i", 0.2615, 0.3886, 0.4885], ["H", "2i", 0.2877, 0.324, 0.673], ["H", "2i", 0.3094, 0.1737, 0.9879], ["H", "2i", 0.3525, 0.9486, 0.8946], ["O", "2i", 0.1387, 0.9916, 0.0908], ["O", "2i", 0.3379, 0.0202, 0.6345], ["O", "2i", 0.3815, 0.8163, 0.7528], ["N", "2i", 0.2139, 0.6507, 0.076], ["N", "2i", 0.2484, 0.4937, 0.0322], ["N", "2i", 0.3487, 0.9752, 0.7167]]}}, "measured": ["Measured at an unlisted temperature: a = 7.203 Å, b = 7.920 Å, c = 14.770 Å, α = 81.75°, β = 84.84° and γ = 65.43° (Ghosh et al., Dalton transactions, 2015; COD 7037785). The relaxed volume is 7.5% smaller. In the measured cell, the relaxed fractional coordinates put every atom but H within 0.16 Å of its measured place, and every H within 0.33 Å. A measured place of H is often rough, above all where it was found with X-rays, which hardly see H and put it too near the atom that it is bonded to."], "notes_on_the_results": {"notes": ["DFT reaches this structure both by itself and after a learned potential has taken the relaxation's first steps. No distortion of lower symmetry was looked for, except any that an order of spins or orbitals brings, so the crystal may be unstable against one.", "Its volume ends 8% smaller than in the measured structure from which it began. The calculation leaves out thermal and zero-point expansion.", "The strongest bonds, judged by their lengths, form separate C₁₈H₁₃O₃N₃ groups, and the shortest contact between those is H–H at 2.16 Å. Between atoms other than H it is C–O at 3.12 Å.", "No moments survive from a start with parallel spins.", "The band gap is direct, at the zone-boundary point k = (0.5, 0.5, 0). Here k is in the reciprocal axes of the conventional cell.", "In our tests on crystals of molecules, so narrow a gap in r²SCAN+rVV10 was typically 25 to 40% narrower than HSE06's, which may itself be too narrow."]}, "run_times": {"relaxation_and_ground_state": ["The learned potential PET-MAD, first guess at the structure, which DFT may not use (74 atoms): 76 s on 4 vCPUs (AMD EPYC).", "r²SCAN+rVV10 single point, 2 runs (74 atoms, 18 k-points, spin-polarised): 27 to 40 s each on 16 vCPUs (Intel Xeon).", "r²SCAN+rVV10 relaxation, 5 runs (74 atoms): from 12 s (18 k-points, 2 steps) to 1.9 min (18 k-points, 19 steps) on 16 vCPUs (Intel Xeon), summing to 5.7 min.", "r²SCAN+rVV10 single point with band energies, 3 runs (74 atoms, 18 k-points): from 22 s (bands at 15 k-points) to 60 s (bands at 64 k-points) on 16 vCPUs (Intel Xeon), summing to 2.1 min.", "Together these used 2.5 vCPU-hours."]}}